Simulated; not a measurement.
{"material": "amorphous SiO₂/largely crystalline HfO₂ with an oxide layer of 50% Ca and 50% Ce, at 10.9×10¹⁴ cations/cm²", "family": "thinner and thicker dipole layers between amorphous silica and largely crystalline hafnia", "design": {"dopant": "Ca", "codopant": "Ce", "share": 50, "cations": 12}, "added_cations_1e14_per_cm2": {"Ca": 5.44, "Ce": 5.44}, "method": "Learned potentials made this structure. NEP89 quenched the two films, and PET-MAD relaxed them, and then, with every mass set to 25 u, melted the middle of the stack at 5000 K, held it at 3200 K for 4.5 ps, cooled it to 1400 K in 9 ps and then to 100 K, and relaxed it. r²SCAN at 500 eV (PAW, Γ point, dipole correction) then relaxed it for up to 12 steps, towards 0.12 eV/Å. Atoms tagged 0 stayed where the potentials put them, and those tagged 2 moved as one body. The undoped stacks' and crystalline oxides' values were calculated beforehand in the DFT code, with the same PAW files. A threshold shift is the vacuum step of a blank, which is the same stack with a layer of HfO₂, less this stack's. The blank's layer has as many cations as this one. What HSE06 adds to the blank is taken from a blank with eight. No cell was tested for whether bonds still join the silica to the hafnia.", "check_against_measurements": "At this dose the method failed its check. With La, Al and Y, mean shifts from the blank were 0.37 V off, where predicting no shift gives 0.29, though the three came out in the measured order. From the stack with no layer, which wasn't the check's zero, they were 0.20 V off. The measured values were interpolated or scaled from other doses, and the other elements and quantities are unchecked at this one. No measured shift was compared for Ca. No measured shift was compared for Ce.", "limits": "There is no silicon channel, gate metal or fixed charge, and the layer was put at the interface by hand. The potentials have no explicit long-range electrostatics. PET-MAD's energies favour large dipoles more than r²SCAN's do, so it probably exaggerates differences between layers. The slab's free faces can set its gap. The melt's height is fixed by an assumed volume for each oxide, which the added thickness mostly repeats.", "note": "This is one small glass. Its step scatters from glass to glass by 0.6 to 1.2 V, depending on the layer, so only the mean of many is a prediction. A state's shares are as the DFT code divides it among the atoms, and another division would give other shares.", "zero_of_the_shifts": "The blank only adds HfO₂ to HfO₂, which should shift nothing, yet its vacuum step lies 0.41 ± 0.05 V from that of the stack with no layer, for an unknown cause. So the zero of these shifts is unsure by about that much, and those from the blank were mostly more negative than the measured ones.", "threshold_shift_of_all_cells_V": {"mean": -0.842, "standard_error": 0.06, "cells": 122, "mean_from_the_stack_with_no_layer": -0.416}, "r2SCAN": {"vacuum_step_hafnia_less_silica_eV": -0.562, "slab_gap_eV": 0.764, "highest_filled_state_shares": {"Si": 0.0, "O": 0.95, "Hf": 0.05, "Ce": 0.0, "Ca": 0.0}, "lowest_empty_state_shares": {"Si": 0.0, "O": 0.03, "Hf": 0.0, "Ce": 0.97, "Ca": 0.0}, "threshold_shift_V": -2.021, "largest_force_left_eV_per_angstrom": 1.011, "dopants": {"Ca": {"effective_coordination_number": 5.23, "oxygen_bond_angstrom": 2.326, "share_of_its_oxygens_on_Si": 0.45, "share_of_its_oxygens_on_Hf": 0.52}, "Ce": {"effective_coordination_number": 4.92, "oxygen_bond_angstrom": 2.232, "share_of_its_oxygens_on_Si": 0.54, "share_of_its_oxygens_on_Hf": 0.43}}, "Si_O_Si_bridges": 36, "oxygens_on_one_Si": 24, "O_O_bonds": 0}, "structure_from_the_learned_potentials": {"cell_angstrom": [10.5, 10.5, 30.0], "elements": "Si O O O O O Si O O O O O Si Si O Si O O O Si O O O Si O Si Si Si O O Si Si O Si Si Si O O O Si Si O Si O O Si O O O O O Si O Si O O O O Si O Si O Si O O O O O O O O O O O O O O O Hf Hf O O O O O Hf Hf Hf Hf O O O O O O O Hf O Hf Hf O Hf O Hf Hf O O O O O Hf O O O O O O Hf O O O Hf O O Hf Hf O Hf O O Hf O Hf Hf O Hf O O O O O O Hf Hf Ce Ce O O Ca O Ca Ca Ce O Ca O O Ce O O O O Ca O O Ca O O O O Ce Ce O O", "tags": "110111110011111110000100100001110110001000001000001010101010001011100111111222121221212111212211212222212221112112122112121111122212212211122211111111111111111111111111111111", "positions_angstrom": [[4.808, 1.505, 11.064], [6.503, 1.157, 13.383], [5.498, 1.942, 7.67], [3.243, 6.792, 10.401], [5.604, 2.845, 11.145], [1.466, 4.986, 9.815], [10.396, 7.948, 14.784], [2.037, 6.886, 17.611], [8.62, 5.064, 6.57], [3.021, 6.167, 7.876], [4.495, 7.556, 15.838], [2.462, 8.791, 12.012], [6.055, 9.089, 10.766], [5.02, 0.72, 13.76], [9.346, 7.284, 13.696], [1.94, 3.666, 16.249], [2.977, 4.865, 15.745], [2.45, 4.68, 5.667], [6.457, 4.384, 7.899], [3.416, 8.642, 6.131], [3.221, 0.674, 7.31], [8.339, 6.045, 9.062], [1.993, 8.897, 6.927], [6.089, 3.212, 6.848], [6.331, 9.548, 17.038], [8.752, 9.887, 7.192], [2.376, 6.126, 6.362], [6.188, 8.374, 7.682], [5.011, 3.895, 5.844], [3.712, 1.51, 9.782], [8.544, 5.858, 13.728], [10.076, 2.137, 11.514], [9.232, 0.253, 5.893], [2.217, 6.327, 9.287], [7.012, 5.124, 15.995], [0.744, 7.982, 7.454], [3.233, 3.182, 7.663], [9.786, 8.64, 7.365], [1.042, 7.488, 9.001], [7.53, 5.58, 7.686], [8.826, 3.444, 6.471], [0.48, 1.343, 7.51], [0.002, 1.269, 5.951], [3.533, 9.895, 5.101], [0.034, 1.639, 9.992], [3.462, 3.5, 6.063], [7.404, 2.807, 6.0], [4.726, 8.61, 7.064], [8.807, 0.345, 8.512], [3.287, 2.171, 5.157], [3.618, 6.608, 13.069], [3.953, 1.818, 8.212], [8.515, 1.855, 11.716], [2.821, 0.724, 5.704], [2.307, 4.098, 12.337], [9.991, 2.781, 5.544], [4.028, 1.125, 12.496], [9.069, 2.975, 8.013], [3.47, 7.634, 11.784], [6.768, 6.92, 7.264], [9.789, 1.638, 8.57], [0.836, 6.633, 6.524], [1.131, 4.662, 11.388], [7.237, 9.408, 7.018], [6.197, 8.5, 9.276], [0.783, 6.042, 12.187], [0.217, 9.468, 14.387], [3.229, 7.18, 5.45], [1.272, 0.677, 5.19], [4.868, 9.598, 14.033], [10.321, 3.727, 11.436], [9.955, 8.886, 11.082], [9.133, 5.42, 21.191], [6.132, 2.053, 21.052], [8.529, 0.082, 18.99], [10.052, 5.483, 24.85], [1.995, 5.489, 24.889], [7.563, 3.741, 23.081], [2.168, 5.505, 13.767], [0.847, 0.234, 24.47], [9.077, 3.468, 19.135], [10.09, 3.733, 22.893], [1.996, 8.983, 24.889], [0.379, 1.15, 12.491], [4.797, 5.495, 24.831], [2.462, 2.482, 19.394], [3.428, 8.988, 23.355], [10.318, 3.539, 20.725], [3.951, 6.321, 17.205], [4.12, 3.699, 18.932], [4.798, 1.994, 24.833], [1.442, 4.207, 19.885], [10.089, 7.235, 22.893], [4.838, 7.24, 22.872], [0.803, 1.812, 20.238], [5.924, 0.771, 18.97], [8.68, 5.491, 23.377], [5.012, 8.146, 11.587], [8.68, 1.991, 23.377], [0.848, 7.236, 24.472], [7.565, 7.243, 23.082], [6.088, 0.243, 24.465], [4.797, 8.992, 24.829], [0.225, 6.34, 17.198], [0.849, 3.735, 24.472], [2.309, 0.235, 23.071], [4.837, 3.738, 22.876], [0.858, 8.635, 20.225], [5.954, 9.132, 20.584], [4.359, 7.425, 18.802], [6.09, 3.742, 24.464], [5.76, 5.296, 17.01], [3.594, 8.947, 21.214], [7.237, 5.493, 24.894], [3.589, 2.231, 21.182], [2.312, 3.738, 23.074], [10.052, 8.991, 24.849], [4.796, 7.268, 20.79], [7.451, 7.429, 18.708], [1.999, 1.984, 24.889], [7.738, 9.354, 14.439], [6.09, 7.243, 24.461], [3.754, 5.542, 21.246], [8.412, 5.176, 16.852], [4.622, 9.549, 16.037], [6.998, 9.325, 18.945], [0.602, 4.368, 16.879], [3.429, 1.988, 23.357], [7.24, 1.994, 24.899], [7.562, 0.244, 23.083], [5.093, 3.877, 20.73], [7.237, 8.994, 24.895], [3.428, 5.49, 23.357], [4.747, 0.418, 20.684], [2.309, 7.238, 23.07], [8.68, 8.994, 23.376], [8.775, 8.762, 21.208], [0.102, 1.017, 16.675], [6.203, 5.679, 20.66], [4.836, 0.241, 22.876], [10.057, 1.985, 24.846], [10.088, 0.231, 22.89], [10.06, 7.373, 20.815], [7.666, 1.924, 19.614], [1.495, 0.696, 15.34], [9.198, 2.992, 15.99], [5.655, 0.131, 10.7], [7.383, 8.79, 11.632], [8.611, 10.2, 16.404], [1.035, 6.767, 14.934], [6.155, 7.821, 13.593], [2.517, 8.964, 18.892], [5.516, 2.576, 17.283], [3.309, 0.554, 19.271], [10.182, 0.023, 20.654], [8.944, 1.434, 14.731], [7.208, 6.163, 14.741], [8.556, 10.451, 13.033], [6.529, 3.582, 19.088], [6.82, 3.634, 15.387], [4.546, 1.17, 15.294], [9.95, 6.486, 18.953], [1.308, 10.222, 11.02], [9.792, 7.943, 16.308], [1.378, 2.968, 14.9], [7.073, 3.276, 12.672], [8.857, 1.983, 21.255], [2.577, 2.54, 17.212], [2.749, 9.842, 16.591], [7.89, 5.77, 12.257], [7.826, 5.453, 19.18], [9.114, 7.157, 10.798], [9.246, 4.526, 14.241], [7.543, 1.956, 17.28]]}, "structure_after_r2SCAN": {"cell_angstrom": [10.5, 10.5, 30.0], "elements": "Si O O O O O Si O O O O O Si Si O Si O O O Si O O O Si O Si Si Si O O Si Si O Si Si Si O O O Si Si O Si O O Si O O O O O Si O Si O O O O Si O Si O Si O O O O O O O O O O O O O O O Hf Hf O O O O O Hf Hf Hf Hf O O O O O O O Hf O Hf Hf O Hf O Hf Hf O O O O O Hf O O O O O O Hf O O O Hf O O Hf Hf O Hf O O Hf O Hf Hf O Hf O O O O O O Hf Hf Ce Ce O O Ca O Ca Ca Ce O Ca O O Ce O O O O Ca O O Ca O O O O Ce Ce O O", "tags": "110111110011111110000100100001110110001000001000001010101010001011100111111222121221212111212211212222212221112112122112121111122212212211122211111111111111111111111111111111", "positions_angstrom": [[4.784, 1.625, 10.986], [6.283, 1.294, 13.38], [5.498, 1.942, 7.67], [3.367, 7.305, 10.207], [5.358, 3.055, 11.061], [1.858, 5.124, 10.13], [9.956, 8.078, 14.648], [1.458, 7.029, 17.648], [8.62, 5.064, 6.57], [3.021, 6.167, 7.876], [3.419, 7.359, 15.502], [2.264, 8.792, 12.23], [6.117, 9.438, 10.607], [4.802, 0.763, 13.691], [9.024, 7.263, 13.564], [1.419, 3.809, 15.909], [2.524, 4.976, 15.572], [2.45, 4.68, 5.667], [6.457, 4.384, 7.899], [3.416, 8.642, 6.131], [3.221, 0.674, 7.31], [8.359, 6.063, 9.041], [1.993, 8.897, 6.927], [6.089, 3.212, 6.848], [5.671, 9.52, 16.822], [8.752, 9.887, 7.192], [2.376, 6.126, 6.362], [6.188, 8.374, 7.682], [5.011, 3.895, 5.844], [3.676, 1.45, 9.751], [8.129, 5.901, 13.56], [10.116, 2.328, 11.555], [9.232, 0.253, 5.893], [2.328, 6.449, 9.326], [6.438, 5.348, 15.762], [0.744, 7.982, 7.454], [3.233, 3.182, 7.663], [9.786, 8.64, 7.365], [1.011, 7.435, 8.988], [7.53, 5.58, 7.686], [8.826, 3.444, 6.471], [0.48, 1.343, 7.51], [0.002, 1.269, 5.951], [3.533, 9.895, 5.101], [-0.019, 1.752, 10.02], [3.462, 3.5, 6.063], [7.404, 2.807, 6.0], [4.726, 8.61, 7.064], [8.807, 0.345, 8.512], [3.287, 2.171, 5.157], [4.014, 6.973, 12.811], [3.953, 1.818, 8.212], [8.529, 2.213, 11.743], [2.821, 0.724, 5.704], [2.487, 4.624, 12.86], [9.991, 2.781, 5.544], [3.954, 1.104, 12.322], [9.069, 2.975, 8.013], [3.524, 8.021, 11.662], [6.768, 6.92, 7.264], [9.789, 1.638, 8.57], [0.836, 6.633, 6.524], [1.386, 4.924, 11.71], [7.237, 9.408, 7.018], [6.192, 8.615, 9.245], [0.838, 6.367, 12.237], [-0.202, 9.555, 14.145], [3.229, 7.18, 5.45], [1.272, 0.677, 5.19], [4.653, 9.636, 13.984], [10.696, 3.822, 11.622], [9.937, 8.961, 10.912], [8.295, 5.756, 20.834], [5.342, 2.406, 20.658], [7.792, 0.418, 18.696], [9.25, 5.884, 24.472], [1.193, 5.889, 24.511], [6.762, 4.141, 22.703], [2.394, 6.358, 13.918], [0.045, 0.634, 24.092], [8.329, 3.726, 18.734], [9.288, 4.133, 22.514], [1.195, 9.383, 24.511], [0.281, 1.198, 12.499], [3.995, 5.895, 24.453], [1.687, 2.915, 19.042], [2.626, 9.388, 22.976], [9.538, 3.921, 20.381], [3.287, 6.253, 17.308], [3.256, 4.523, 18.469], [3.997, 2.395, 24.454], [0.647, 4.592, 19.517], [9.287, 7.635, 22.515], [4.036, 7.64, 22.494], [0.096, 2.217, 19.934], [5.169, 1.067, 18.539], [7.878, 5.891, 22.999], [4.816, 8.953, 11.41], [7.878, 2.391, 22.998], [0.046, 7.636, 24.093], [6.764, 7.643, 22.703], [5.286, 0.643, 24.086], [3.995, 9.393, 24.45], [-0.27, 6.483, 17.045], [0.047, 4.135, 24.093], [1.507, 0.635, 22.693], [4.035, 4.138, 22.498], [-0.01, 8.924, 19.82], [5.191, 9.533, 20.337], [3.841, 7.866, 18.41], [5.288, 4.142, 24.086], [5.345, 5.838, 16.846], [2.792, 9.29, 20.803], [6.435, 5.893, 24.516], [2.832, 2.739, 20.724], [1.51, 4.138, 22.696], [9.251, 9.392, 24.47], [4.05, 7.652, 20.458], [7.076, 7.795, 18.612], [1.197, 2.385, 24.511], [7.529, 9.476, 14.239], [5.288, 7.643, 24.083], [2.98, 5.952, 20.856], [7.875, 5.294, 16.56], [3.995, 9.278, 15.836], [6.332, 9.585, 18.765], [0.124, 4.519, 16.631], [2.627, 2.388, 22.979], [6.438, 2.394, 24.521], [6.76, 0.645, 22.704], [4.308, 4.29, 20.342], [6.435, 9.394, 24.517], [2.626, 5.89, 22.978], [3.986, 0.785, 20.314], [1.507, 7.638, 22.692], [7.878, 9.394, 22.997], [7.926, 9.212, 20.833], [-0.376, 1.215, 16.766], [5.436, 6.011, 20.255], [4.034, 0.641, 22.498], [9.255, 2.385, 24.467], [9.286, 0.632, 22.512], [9.117, 7.745, 20.411], [6.913, 2.238, 19.266], [0.874, 0.833, 15.214], [8.728, 3.112, 15.972], [5.946, 0.519, 10.552], [7.357, 8.955, 11.497], [8.024, 10.3, 16.267], [0.684, 7.041, 14.915], [6.086, 8.014, 13.234], [1.784, 9.277, 18.632], [4.854, 2.615, 16.815], [2.529, 0.938, 18.987], [9.491, 0.399, 20.297], [8.737, 1.466, 14.663], [6.767, 6.304, 14.47], [8.39, 10.673, 12.913], [5.686, 3.793, 18.631], [6.0, 3.878, 15.219], [4.157, 1.249, 15.135], [9.294, 6.574, 18.686], [1.294, 10.305, 11.078], [9.308, 8.124, 16.148], [0.736, 2.96, 14.722], [6.806, 3.452, 12.567], [8.1, 2.364, 20.887], [2.105, 2.717, 16.907], [2.204, 9.982, 16.332], [7.626, 5.88, 12.031], [7.077, 5.701, 18.778], [9.155, 7.207, 10.768], [8.612, 4.488, 14.084], [6.967, 2.106, 16.926]]}, "run_times": ["melt and quench of 2 cells with the learned potential PET-MAD, 64 runs (174 atoms): 2,897 to 6,172 s each on 4 vCPUs (AMD EPYC, Intel Xeon).", "r²SCAN relaxation, 128 runs (174 atoms): 492 to 6,508 s each on 16 vCPUs (AMD EPYC, Intel Xeon).", "HSE06 single point, 3 runs (174 atoms): 1,021 to 1,399 s each on 16 vCPUs (Intel Xeon)."]}